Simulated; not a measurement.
{"formula": "MnSb4O12", "space_group": "P1", "property": "band gap and magnetic moments under pressure", "method": {"name": "r²SCAN+U (U = 1.7 eV on Mn), from cells of slightly less and more volume with the shape and atoms relaxed, at 0 K", "program": "dft", "known_error": "In our tests of r²SCAN on nine mostly stiff crystals without moments, the gap's dE/d ln V was on average 1.0 eV from the measured one and its dE/dP 7 meV per GPa, though a soft crystal's error per GPa can be many times that, and those tests say nothing of a magnet's slopes."}, "notes": ["The slopes leave out spin–orbit coupling, which can change them.", "The remaining notes are on the crystal's structure and ground state.", "In our tests on oxides, the gap in r²SCAN with a U missed measured ones by 0.5 eV on average, and was about as often too wide as too narrow.", "r²SCAN+U can choose the wrong magnetic order, or give one to a crystal that really has none."], "structure": {"cell": {"a": 4.995, "b": 5.426, "c": 7.442, "alpha": 95.66, "beta": 90.75, "gamma": 90.9}, "sites": [["Mn", "1a", -0.0003, 0.0006, 0.0001], ["Sb", "1a", 0.0006, 0.3882, 0.3203], ["Sb", "1a", 0.4939, 0.8562, 0.7846], ["Sb", "1a", 0.5072, 0.8647, 0.3096], ["Sb", "1a", 0.9879, 0.3901, 0.789], ["O", "1a", 0.1522, 0.379, 0.562], ["O", "1a", 0.1692, 0.7032, 0.8907], ["O", "1a", 0.1744, 0.05, 0.2238], ["O", "1a", 0.285, 0.1589, 0.8849], ["O", "1a", 0.3128, 0.5575, 0.2323], ["O", "1a", 0.3544, 0.8856, 0.5512], ["O", "1a", 0.6519, 0.5333, 0.7379], ["O", "1a", 0.661, 0.8595, 0.0447], ["O", "1a", 0.6871, 0.185, 0.3682], ["O", "1a", 0.8226, 0.6941, 0.3755], ["O", "1a", 0.8353, 0.0385, 0.7666], ["O", "1a", 0.8841, 0.3243, 0.047]], "relaxed_in": "r²SCAN+U (U = 1.7 eV on Mn)", "starting_structure": "a calculated one from the Materials Project"}, "values": {"gap_slope_with_pressure_meV_per_GPa": 30.1, "gap_slope_with_log_volume_eV": -3.71, "least_direct_gap_slope_with_log_volume_eV": null, "log_moment_slope_with_log_volume": 0.36, "hydrostatic_bulk_modulus_GPa": 123}, "ground_state": {"method": "r²SCAN+U", "program": "dft", "energy_above_hull_meV_per_atom": 50, "band_gap_eV": 1.92, "band_gap_with_spin_orbit_eV": 1.92, "magnetic_order": "antiferromagnetic"}, "notes_on_the_results": {"notes": ["With 2% less and more volume (steps of 0.02 in ln V), and the shape and atoms relaxed, in the same magnetic order, the pressure changes by +2.56 and −2.36 GPa, which is a bulk modulus of 123 GPa. Each 1% of volume changes a by 0.39%, b by 0.26% and c by 0.32%, and the angles too.", "The r²SCAN+U gap changes by +74 meV when squeezed and by −74 meV when stretched, so dE/d ln V is −3.71 eV and dE/dP is 30.1 meV per GPa.", "The least direct gap is given no slope, since the cell folds the bands of a smaller one.", "The integral of the spin density's size, which is 0.20 μB per atom, changes by −0.69% when squeezed and by +0.74% when stretched, so d ln m/d ln V is 0.36."]}, "run_times": {"this_property": ["r²SCAN+U relaxation in a fixed cell, 9 runs (34 atoms, 100 k-points, spin-polarised): from 1.8 min (4 steps) to 3.0 min (5 steps) on 16 vCPUs, summing to 23 min.", "r²SCAN+U single point with band energies, 3 runs (34 atoms, 100 k-points, bands at 54 k-points, spin-polarised): 61 to 77 s each on 16 vCPUs (AMD EPYC), summing to 3.4 min.", "Together these used 7.1 vCPU-hours."]}}